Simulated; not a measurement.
{"formula": "NaCo2O4", "space_group": "Pmmn", "property": "a calculation that gave no result", "of": {"calculation": "the dielectric response"}, "method": {"name": "the dielectric response, for the crystal as relaxed in r²SCAN+U (U = 2.3 eV on Co)", "program": "dft"}, "notes": ["Perturbation theory here doesn't take r²SCAN+U with spin. So this calculation moves atoms for the vibrations and the Born charges, and takes the electronic permittivity from HSE06, or failing that from PBEsol. It also repeats the whole in PBEsol, for comparison.", "The remaining notes are on the crystal's structure and ground state.", "In our tests on oxides, the gap in r²SCAN with a U missed measured ones by 0.5 eV on average, and was about as often too wide as too narrow.", "r²SCAN+U can choose the wrong magnetic order, or give one to a crystal that really has none."], "structure": {"origin_choice": 2, "cell": {"a": 5.625, "b": 11.051, "c": 4.845}, "sites": [["Na", "2a", 0.25, 0.25, 0.1551], ["Na", "2b", 0.25, 0.75, 0.4821], ["Co", "4c", 0, 0, 0], ["Co", "4e", 0.25, 0.0026, 0.5015], ["O", "4e", 0.25, 0.0882, 0.8401], ["O", "4e", 0.25, 0.5857, 0.1667], ["O", "8g", 0.0014, 0.5892, 0.6708]], "relaxed_in": "r²SCAN+U (U = 2.3 eV on Co)", "starting_structure": "a calculated one from the Materials Project"}, "ground_state": {"method": "r²SCAN+U", "program": "dft", "energy_above_hull_meV_per_atom": 0, "magnetic_order": "antiferromagnetic"}, "notes_on_the_results": {"notes": ["With an atom moved, the magnetic atoms' orbitals changed their filling, so the response couldn't be followed."]}, "run_times": {"this_calculation": ["r²SCAN+U single point with Berry-phase polarisation, 2 runs (56 atoms, 112 k-points, spin-polarised): 2.4 to 3.8 min each on 16 vCPUs."]}}